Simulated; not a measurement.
{"series": "Wet etching by H₃PO₄, with 3 further water molecules: Cd(OH)(H₂O)₂ bound to a chalcogen", "what_changes": "the group that leaves", "about": "These values are gathered from the members' own records, and the series may have further members that aren't given here. A pair of members is compared in the methods that have both. The methods disagree on it if two put it in opposite orders, each by more than any stated margin, and it's otherwise too close to tell if one is within that margin. Signs are counted likewise. A percentage is null where the mean size is within the margin. Agreement between methods doesn't show that they're right.", "quantities": [{"quantity": "the free-energy barrier at 25 °C, in kJ/mol, as the largest rise from the separate reactants, their complex or an intermediate", "methods_and_checks": ["Each cluster is a free molecule, whose name gives the bond that breaks after a dash, or as atoms 1 and 2 of its SMILES, and one step's rate isn't a film's etch rate. The functionals' values are def2-TZVPD single points by PySCF 2.15.1, in SMD water unless another continuum is named, on B3LYP-D4's structures, which a learned potential proposed, and with B3LYP-D4's vibrations. Any CCSD(T) is Psi4 1.11's DLPNO, with MP2's correction to the basis limit and ωB97M-V's solvation. The separate reactants are the cluster alone, and the etchant with its waters, each at 1 mol/L but for water, which is pure. Every method's barrier is along the path whose top is the lowest found by ωB97M-V, though it may start from a minimum beside that path, and every method's highest free energy is on that same path, which needn't be the lowest by the other methods. These calculations missed their check against measurements. ωB97M-V's barriers are 13 kJ/mol (17%) off on average for molecules in water, and order 49 of 53 clearly different pairs rightly, but its differences are about as far off as the measured ones are large. Against films' etch rates it's 27 kJ/mol (30%) off for Si, Ge and their compounds, and 44 (54%) too low for metals' oxides. It orders only 24 of 35 clear pairs of films rightly, and wrongly makes nitride faster than silica in dilute HF, and Ge slower than Si in H₂O₂.", "A metal starts with at most four neighbours here, fewer than it has in many solids, and so may react far more easily than its film. Its levels include its uptake of water, which is taken to be fast, so they aren't like for like with a nonmetal's. It can take up only the case's own few waters, which it shares with any second metal, so it may still have too few."], "members": [{"member": "Cd(OH)(H₂O)₂–SH", "note": "Direct.", "ωB97M-V": 48.4, "PBE0-D3(BJ)": 58.6, "r²SCAN-D4": 49.0, "LC-ωPBE-D3(BJ)": 51.3, "ωB97M-V in C-PCM": 57.6}, {"member": "Cd(OH)(H₂O)₂–SeH", "note": "Direct.", "ωB97M-V": 43.5, "PBE0-D3(BJ)": 57.4, "r²SCAN-D4": 48.8, "LC-ωPBE-D3(BJ)": 47.7, "ωB97M-V in C-PCM": 49.2}, {"member": "Cd(OH)(H₂O)₂–TeH", "note": "Binding first. Its record lists a doubt.", "ωB97M-V": 51.9, "PBE0-D3(BJ)": 69.4, "r²SCAN-D4": 59.3, "LC-ωPBE-D3(BJ)": 56.1, "ωB97M-V in C-PCM": 50.4}], "agreement": {"margin": 4.0, "all methods": {"on_each_member's_sign": {"agree": 3, "disagree": 0}, "on_each_pair's_order": {"agree": 0, "disagree": 1, "too_close_to_tell": 2}}, "PBE0-D3(BJ) against ωB97M-V": {"on_each_member's_sign": {"agree": 3, "disagree": 0}, "on_each_pair's_order": {"agree": 1, "disagree": 0, "too_close_to_tell": 2}, "mean_difference": 13.9, "mean_absolute_difference_as_percent_of_the_mean_size": 28.9, "mean_absolute_difference_in_changes_between_members_as_percent_of_their_mean_size": 86.9}, "r²SCAN-D4 against ωB97M-V": {"on_each_member's_sign": {"agree": 3, "disagree": 0}, "on_each_pair's_order": {"agree": 1, "disagree": 0, "too_close_to_tell": 2}, "mean_difference": 4.43, "mean_absolute_difference_as_percent_of_the_mean_size": 9.2, "mean_absolute_difference_in_changes_between_members_as_percent_of_their_mean_size": 81.0}, "LC-ωPBE-D3(BJ) against ωB97M-V": {"on_each_member's_sign": {"agree": 3, "disagree": 0}, "on_each_pair's_order": {"agree": 1, "disagree": 0, "too_close_to_tell": 2}, "mean_difference": 3.77, "mean_absolute_difference_as_percent_of_the_mean_size": 7.9, "mean_absolute_difference_in_changes_between_members_as_percent_of_their_mean_size": 15.5}, "ωB97M-V in C-PCM against ωB97M-V": {"on_each_member's_sign": {"agree": 3, "disagree": 0}, "on_each_pair's_order": {"agree": 1, "disagree": 0, "too_close_to_tell": 2}, "mean_difference": 4.47, "mean_absolute_difference_as_percent_of_the_mean_size": 11.4, "mean_absolute_difference_in_changes_between_members_as_percent_of_their_mean_size": 127.4}}}, {"quantity": "the path's highest free energy above the separate reactants at 25 °C, in kJ/mol", "methods_and_checks": ["Each cluster is a free molecule, whose name gives the bond that breaks after a dash, or as atoms 1 and 2 of its SMILES, and one step's rate isn't a film's etch rate. The functionals' values are def2-TZVPD single points by PySCF 2.15.1, in SMD water unless another continuum is named, on B3LYP-D4's structures, which a learned potential proposed, and with B3LYP-D4's vibrations. Any CCSD(T) is Psi4 1.11's DLPNO, with MP2's correction to the basis limit and ωB97M-V's solvation. The separate reactants are the cluster alone, and the etchant with its waters, each at 1 mol/L but for water, which is pure. Every method's barrier is along the path whose top is the lowest found by ωB97M-V, though it may start from a minimum beside that path, and every method's highest free energy is on that same path, which needn't be the lowest by the other methods. These calculations missed their check against measurements. ωB97M-V's barriers are 13 kJ/mol (17%) off on average for molecules in water, and order 49 of 53 clearly different pairs rightly, but its differences are about as far off as the measured ones are large. Against films' etch rates it's 27 kJ/mol (30%) off for Si, Ge and their compounds, and 44 (54%) too low for metals' oxides. It orders only 24 of 35 clear pairs of films rightly, and wrongly makes nitride faster than silica in dilute HF, and Ge slower than Si in H₂O₂.", "A metal starts with at most four neighbours here, fewer than it has in many solids, and so may react far more easily than its film. Its levels include its uptake of water, which is taken to be fast, so they aren't like for like with a nonmetal's. It can take up only the case's own few waters, which it shares with any second metal, so it may still have too few."], "members": [{"member": "Cd(OH)(H₂O)₂–SH", "ωB97M-V": -7.7, "PBE0-D3(BJ)": 3.1, "r²SCAN-D4": -10.9, "LC-ωPBE-D3(BJ)": -1.1, "ωB97M-V in C-PCM": -11.5}, {"member": "Cd(OH)(H₂O)₂–SeH", "ωB97M-V": -14.8, "PBE0-D3(BJ)": -2.6, "r²SCAN-D4": -16.0, "LC-ωPBE-D3(BJ)": -8.1, "ωB97M-V in C-PCM": -23.3}, {"member": "Cd(OH)(H₂O)₂–TeH", "ωB97M-V": -8.2, "PBE0-D3(BJ)": 4.1, "r²SCAN-D4": -7.1, "LC-ωPBE-D3(BJ)": -2.9, "ωB97M-V in C-PCM": -17.2}], "agreement": {"margin": 4.0, "all methods": {"on_each_member's_sign": {"agree": 0, "disagree": 1, "too_close_to_tell": 2}, "on_each_pair's_order": {"agree": 2, "disagree": 0, "too_close_to_tell": 1}}, "PBE0-D3(BJ) against ωB97M-V": {"on_each_member's_sign": {"agree": 0, "disagree": 1, "too_close_to_tell": 2}, "on_each_pair's_order": {"agree": 2, "disagree": 0, "too_close_to_tell": 1}, "mean_difference": 11.8, "mean_absolute_difference_as_percent_of_the_mean_size": 115.0, "mean_absolute_difference_in_changes_between_members_as_percent_of_their_mean_size": 21.1}, "r²SCAN-D4 against ωB97M-V": {"on_each_member's_sign": {"agree": 3, "disagree": 0}, "on_each_pair's_order": {"agree": 2, "disagree": 0, "too_close_to_tell": 1}, "mean_difference": -1.1, "mean_absolute_difference_as_percent_of_the_mean_size": 17.9, "mean_absolute_difference_in_changes_between_members_as_percent_of_their_mean_size": 60.6}, "LC-ωPBE-D3(BJ) against ωB97M-V": {"on_each_member's_sign": {"agree": 1, "disagree": 0, "too_close_to_tell": 2}, "on_each_pair's_order": {"agree": 2, "disagree": 0, "too_close_to_tell": 1}, "mean_difference": 6.2, "mean_absolute_difference_as_percent_of_the_mean_size": 60.6, "mean_absolute_difference_in_changes_between_members_as_percent_of_their_mean_size": 19.7}, "ωB97M-V in C-PCM against ωB97M-V": {"on_each_member's_sign": {"agree": 3, "disagree": 0}, "on_each_pair's_order": {"agree": 2, "disagree": 0, "too_close_to_tell": 1}, "mean_difference": -7.1, "mean_absolute_difference_as_percent_of_the_mean_size": 69.4, "mean_absolute_difference_in_changes_between_members_as_percent_of_their_mean_size": 73.2}}}, {"quantity": "the free energy of the whole reaction with the neutral reagent, between separate molecules with no explicit water at 25 °C, in kJ/mol", "methods_and_checks": ["Each cluster is a free molecule, whose name gives the bond that breaks after a dash, or as atoms 1 and 2 of its SMILES, and one step's rate isn't a film's etch rate. The functionals' values are def2-TZVPD single points by PySCF 2.15.1, in SMD water unless another continuum is named, on B3LYP-D4's structures, which a learned potential proposed, and with B3LYP-D4's vibrations. Any CCSD(T) is Psi4 1.11's DLPNO, with MP2's correction to the basis limit and ωB97M-V's solvation. The separate reactants are the cluster alone, and the etchant with its waters, each at 1 mol/L but for water, which is pure.", "Against eight measured equilibria, ωB97M-V's net reactions are 28 kJ/mol (109%) too favourable for the four in which HF replaces a borate's OH, and 6 (47%) off on average for the rest."], "members": [{"member": "Cd(OH)(H₂O)₂–SH", "note": "The form of O=P(O)(O)[O][Cd]([OH])(<-[OH2])<-[OH2] that is used has O(P) and OH₂(Cd) in place of the named form's OH(Cd) and OH(P), since none was found that is clearly lower by ωB97M-V.", "ωB97M-V": -9.9, "PBE0-D3(BJ)": -5.1, "r²SCAN-D4": -7.9, "LC-ωPBE-D3(BJ)": -16.0, "CCSD(T)": -6.9, "ωB97M-V in C-PCM": 10.8}, {"member": "Cd(OH)(H₂O)₂–SeH", "note": "The form of O=P(O)(O)[O][Cd]([OH])(<-[OH2])<-[OH2] that is used has O(P) and OH₂(Cd) in place of the named form's OH(Cd) and OH(P), since none was found that is clearly lower by ωB97M-V.", "ωB97M-V": 7.7, "PBE0-D3(BJ)": 13.6, "r²SCAN-D4": 9.0, "LC-ωPBE-D3(BJ)": 2.9, "CCSD(T)": 11.8, "ωB97M-V in C-PCM": 30.6}, {"member": "Cd(OH)(H₂O)₂–TeH", "note": "The form of O=P(O)(O)[O][Cd]([OH])(<-[OH2])<-[OH2] that is used has O(P) and OH₂(Cd) in place of the named form's OH(Cd) and OH(P), since none was found that is clearly lower by ωB97M-V.", "ωB97M-V": 21.4, "PBE0-D3(BJ)": 29.1, "r²SCAN-D4": 23.1, "LC-ωPBE-D3(BJ)": 16.8, "CCSD(T)": 25.9, "ωB97M-V in C-PCM": 46.2}], "agreement": {"margin": 4.0, "all methods": {"on_each_member's_sign": {"agree": 1, "disagree": 1, "too_close_to_tell": 1}, "on_each_pair's_order": {"agree": 3, "disagree": 0}}, "PBE0-D3(BJ) against ωB97M-V": {"on_each_member's_sign": {"agree": 3, "disagree": 0}, "on_each_pair's_order": {"agree": 3, "disagree": 0}, "mean_difference": 6.13, "mean_absolute_difference_as_percent_of_the_mean_size": 47.2, "mean_absolute_difference_in_changes_between_members_as_percent_of_their_mean_size": 9.3}, "r²SCAN-D4 against ωB97M-V": {"on_each_member's_sign": {"agree": 3, "disagree": 0}, "on_each_pair's_order": {"agree": 3, "disagree": 0}, "mean_difference": 1.67, "mean_absolute_difference_as_percent_of_the_mean_size": 12.8, "mean_absolute_difference_in_changes_between_members_as_percent_of_their_mean_size": 2.2}, "LC-ωPBE-D3(BJ) against ωB97M-V": {"on_each_member's_sign": {"agree": 2, "disagree": 0, "too_close_to_tell": 1}, "on_each_pair's_order": {"agree": 3, "disagree": 0}, "mean_difference": -5.17, "mean_absolute_difference_as_percent_of_the_mean_size": 39.7, "mean_absolute_difference_in_changes_between_members_as_percent_of_their_mean_size": 4.8}, "CCSD(T) against ωB97M-V": {"on_each_member's_sign": {"agree": 3, "disagree": 0}, "on_each_pair's_order": {"agree": 3, "disagree": 0}, "mean_difference": 3.87, "mean_absolute_difference_as_percent_of_the_mean_size": 29.7, "mean_absolute_difference_in_changes_between_members_as_percent_of_their_mean_size": 4.8}, "ωB97M-V in C-PCM against ωB97M-V": {"on_each_member's_sign": {"agree": 2, "disagree": 1}, "on_each_pair's_order": {"agree": 3, "disagree": 0}, "mean_difference": 22.8, "mean_absolute_difference_as_percent_of_the_mean_size": 175.4, "mean_absolute_difference_in_changes_between_members_as_percent_of_their_mean_size": 13.1}}}]}